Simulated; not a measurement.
{"formula": "SrCaCuGeSi2", "space_group": "Fmmm", "property": "relaxed structure and formation energy", "method": {"name": "r²SCAN", "program": "dft", "known_error": "On alloys and other crystals with few anions or none in our tests, it missed measured formation enthalpies by 0.05 eV per atom and volumes by 1.5% on average. Its competing phases and elements may have used any of our builds. Put on one zero, their energies agreed within 0.13 meV per atom in nine of ten, but about one magnetic run in fifty ended in another state."}, "notes": ["A learned potential took the relaxation's first steps, and DFT finished it. No distortion of lower symmetry was looked for, except any that an order of spins or orbitals brings, so the crystal may be unstable against one.", "The hull is built from a list of measured and predicted phases of these elements, in the same method. Most of those were relaxed by a learned potential and then loosely by DFT, which in a few left the potential's cell as it was.", "In our tests the cohesive energies of 22 transition metals missed by 0.4 eV per atom on average, and a compound carries its elements' errors in proportion.", "The states at the Fermi level are averaged over about 0.1 eV.", "Our list of phases has no other structure of this formula, so none was compared."], "structure": {"cell": {"a": 8.182, "b": 9.004, "c": 14.229}, "sites": [["Sr", "8f", 0.25, 0.25, 0.25], ["Ca", "8h", 0, 0.2435, 0], ["Cu", "8i", 0, 0, 0.3377], ["Ge", "8i", 0, 0, 0.1661], ["Si", "16n", 0.2421, 0, 0.4184]], "relaxed_in": "r²SCAN", "before_relaxation": {"source": "a calculated one from the Open Quantum Materials Database", "space_group": "Fmmm", "cell": {"a": 8.239, "b": 8.997, "c": 14.307}, "sites": [["Sr", "8f", 0.25, 0.25, 0.25], ["Ca", "8h", 0, 0.2431, 0], ["Cu", "8i", 0, 0, 0.3376], ["Ge", "8i", 0, 0, 0.1658], ["Si", "16n", 0.2424, 0, 0.4186]]}}, "values": {"formation_energy_eV_per_atom": -0.564, "energy_above_hull_meV_per_atom": 17, "cohesive_energy_eV_per_atom": 4.06, "band_gap_eV": 0.0, "states_at_fermi_level_per_eV_per_atom": 0.14, "unenhanced_sommerfeld_coefficient_mJ_per_K2_per_mol_of_atoms": 0.33, "density_g_per_cm3": 4.06, "volume_Å3_per_atom": 21.84, "magnetic_order": "none", "dimensions_of_bonding": 3, "is_polar": false, "nearest_neighbours_Å": {"Cu–Si": 2.29, "Ge–Si": 2.43, "Ca–Ge": 3.22, "Sr–Ge": 3.27}, "neighbours": {"Sr": "4 Ge at 3.27 Å, 4 Cu at 3.29 Å and 4 Si at 3.29 Å", "Ca": "2 Ge at 3.22 Å, 8 Si at 3.26 Å and 2 Cu at 3.27 Å", "Cu": "2 Si at 2.29 Å, 1 Ge at 2.44 Å, 2 Ca at 3.27 Å and 4 Sr at 3.29 Å", "Ge": "2 Si at 2.43 Å, 1 Cu at 2.44 Å, 2 Ca at 3.22 Å and 4 Sr at 3.27 Å", "Si": "1 Cu at 2.29 Å, 1 Si at 2.32 Å, 1 Ge at 2.43 Å, 4 Ca at 3.26 Å and 2 Sr at 3.29 Å"}, "lowest_mixture_of_other_formulas": [{"formula": "Ca2CuSi3", "space_group": "Fmmm", "share_of_atoms": 0.5, "formation_energy_eV_per_atom": -0.568, "structure_is_by_analogy": true}, {"formula": "Sr2CuGe3", "space_group": "Fmmm", "share_of_atoms": 0.333, "formation_energy_eV_per_atom": -0.617, "structure_is_from": "Alexandria"}, {"formula": "Sr2CuSi3", "space_group": "Fmmm", "share_of_atoms": 0.167, "formation_energy_eV_per_atom": -0.549, "structure_is_from": "OQMD"}], "energy_above_that_mixture_meV_per_atom": 17}, "notes_on_the_results": {"notes": ["The formation energy is relative to fcc Sr (ferromagnetic in r²SCAN, unlike the real metal; the moments lower that metal by about 8 meV per Sr atom), fcc Ca, fcc Cu, diamond Ge and diamond Si.", "No moments survive from a start with parallel spins.", "Its electrons could fill whole bands, but these overlap the next by at least 1.13 eV."]}, "run_times": {"relaxation_and_ground_state": ["The learned potential PET-MAD, first guess at the structure, which DFT may not use (12 atoms): 10 s on 4 vCPUs (AMD EPYC).", "r²SCAN single point, 3 runs (12 atoms): from 11 s (147 k-points, light settings) to 22 s (147 k-points, spin-polarised, light settings) on 4 vCPUs (Intel Xeon), summing to 48 s.", "r²SCAN single point (12 atoms, 360 k-points): 11 s on 16 vCPUs (AMD EPYC).", "r²SCAN relaxation (12 atoms, 144 k-points, 5 steps): 11 s on 16 vCPUs (AMD EPYC).", "r²SCAN single point with band energies (12 atoms, 189 k-points, bands at 160 k-points): 15 s on 16 vCPUs (AMD EPYC).", "Together these used 14 vCPU-minutes."]}}